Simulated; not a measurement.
{"formula": "LaMnFeO5", "space_group": "Pbam", "property": "refractive index and optical absorption", "method": {"name": "r²SCAN+U by independent particles, moved to HSE06's gap, without excitons, local fields, phonons or spin–orbit coupling", "program": "dft", "known_error": "We have no test on magnets, and in our tests on 54 other crystals with direct gaps over 1.2 eV, it missed the refractive index measured below the gap by 3% on average."}, "notes": ["In a magnet one shift for all transitions is crude, and those within an ion's own shell, which colour many such crystals, are missing. r²SCAN+U misplaces the f levels of La, so the transitions from or to them are unreliable.", "The onsets share the error of HSE06's gap. In our tests on 44 magnetic insulators of 3d metals, HSE06 missed the measured gap, mostly an edge of absorption, by 0.7 eV on average, and was usually too wide.", "Coordinates of k are in the reciprocal axes of the conventional cell.", "The remaining notes are on the crystal's structure and ground state.", "In our tests on oxides, the gap in r²SCAN with a U missed measured ones by 0.5 eV on average, and was about as often too wide as too narrow.", "r²SCAN+U can choose the wrong magnetic order, or give one to a crystal that really has none."], "structure": {"cell": {"a": 7.67, "b": 8.749, "c": 5.745}, "sites": [["La", "4g", 0.1413, 0.3289, 0], ["Mn", "4e", 0, 0, 0.2548], ["Fe", "4h", 0.1132, 0.6426, 0.5], ["O", "4f", 0, 0.5, 0.2756], ["O", "4g", 0.1511, 0.0508, 0], ["O", "4h", 0.1519, 0.0623, 0.5], ["O", "8i", 0.0936, 0.7982, 0.2522]], "relaxed_in": "r²SCAN+U (U = 1.7 eV on Mn and 2.5 eV on Fe)", "starting_structure": "a guess, made by putting other elements into another crystal's structure, and relaxing or resizing it with learned potentials"}, "values": {"refractive_index_at_long_wavelengths": 2.26, "electronic_permittivity": 5.13, "refractive_index_at_589_nm": 2.38, "refractive_index_at_589_nm_by_polarisation": {"along a": 2.26, "along b": 2.49, "along c": 2.37}, "birefringence_at_long_wavelengths": 0.176, "birefringence_at_589_nm": 0.223, "abbe_number": null, "onset_of_direct_absorption_at_1_per_μm_eV": 3.19, "onset_above_band_gap_eV": 0.94, "onset_of_direct_absorption_at_10_per_μm_eV": 3.62, "direct_absorption_at_589_nm_per_μm": 0, "efficiency_of_an_ideal_solar_cell_0.5_μm_thick_by_direct_absorption_percent": 1.9}, "ground_state": {"method": "r²SCAN+U", "program": "dft", "energy_above_hull_meV_per_atom": 0, "magnetic_order": "ferrimagnetic"}, "notes_on_the_results": {"notes": ["Every transition is moved up by 1.02 eV, which makes the least direct gap 3.05 eV, as in HSE06. The band gap in HSE06 is 2.24 eV, and without a phonon or the flip of a spin nothing is absorbed between the two.", "The transition across r²SCAN+U's least direct gap, at a point near k = (0.35, 0, 0), is forbidden or nearly so: its Kane energy 2|p|²/m is under 0.01 eV. The first transition at that point whose mean Kane energy is 1 eV or more lies 1.23 eV higher.", "Some polarisation reaches 1 per μm at 3.17 eV, and at 3.35 eV all of them do, a spread of 0.19 eV. By axis, it is first reached at 3.32 eV along a, 3.17 eV along b and 3.35 eV along c.", "Up to 10 eV, the mean ε₂, smoothed, has peaks of 6.1 at 6.1 eV and 4.7 at 7.5 eV.", "The mean index rises by 0.0979 from 656 to 486 nm, for an Abbe number of 14.1, which doesn't count, since with the flip of a spin the crystal could absorb some of that light across its band gap.", "Sunlight (AM1.5G) offers 9.9 mA/cm² above the band gap of 2.24 eV, of which a film 500 nm thick on a mirror, with no reflection at its front, absorbs 1.1 by direct transitions. With only the radiative loss of a perfect absorber with that gap, a film's efficiency would be 1.9%."]}, "run_times": {"this_property": ["HSE06 single point with band energies (32 atoms, 24 k-points, bands at 6 k-points, spin-polarised): 2.1 min on 16 vCPUs (AMD EPYC).", "r²SCAN+U single point with independent-particle optics, 2 runs (32 atoms, 128 k-points, spin-polarised): 3.1 min (1 k-point for the optics, 132 empty bands) and 41 min (175 empty bands) on 16 vCPUs (AMD EPYC).", "Together these used 12 vCPU-hours."]}}